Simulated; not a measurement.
{"formula": "K2PuZrS4", "space_group": "P2/m", "property": "orbital make-up of the electronic states", "method": {"name": "r²SCAN, with Löwdin's projections of the states", "program": "our DFT code", "known_error": "In our tests on 61 crystals, our DFT code and VASP agreed within 0.05 eV on a centre and 1 point on a share nine times in ten, but another choice of orbitals often changes a share by 10 to 60% of itself, and typically moves a centre by 0.1 eV, or by 0.3 for an early metal's d and 0.7 for a metal's p."}, "notes": ["Our DFT code projects the states on free atoms' orbitals, made orthogonal by Löwdin's method, and our own script averages over energy, so counts and shares are approximate.", "A shell's centre is the mean energy of the middle 80% of its filled states, over all its element's atoms, and its marks are the means around their 10% and 90% points. Its count includes its share of the bonds, so a formally empty shell has one too.", "Energies are from the Fermi level, and states are counted down to −12 eV, or −17 for K 3p, Pu 6d, Zr 4d and S 3p. A shell may have gaps between its marks, so its centre is a mean and needn't be a level. Weight in a distant band can pull a mark far out, and the centre too.", "In reality the 5f states of Pu are much changed by spin–orbit coupling and by correlation, which are left out, so their figures are only a rough guide.", "Densities of states are of both spins, and are converged to about 5%, except beside narrow peaks and in dips. Those at the Fermi level are averaged over about 0.1 eV, so beside a steep edge they take in its tail.", "The empty d shell of K isn't projected on, though those of Ca, Sr and Ba are. So the other atoms' figures take in part of that weight, and can read up to about a fifth higher than they would beside one of those three.", "The rest of the states lies in shells that aren't named, such as most elements' outer s, or in no orbital, as between the atoms. Most metals' empty p shells aren't projected on, so their neighbours' counts and shares take in part of that weight.", "The d shell of Pu is wide enough to take in part of the neighbours' states, so its weight in the filled states and at the Fermi level can be too high.", "The remaining notes are on the crystal's structure and ground state.", "A partly filled 5f shell has several states in r²SCAN, and a calculation can end in one that is up to 0.1 eV per atom above the lowest, with another gap and another ranking of the magnetic orders. In our tests, r²SCAN's volumes for metals with moments on plutonium ran from 6% too small to 10% too large.", "The ground state's moments on plutonium are the spins alone, without the orbital moments that spin–orbit coupling brings. The real moments on plutonium, and their order, may be quite different, and in many such metals they vanish.", "DFT can miss strong correlation in the 5f bands of plutonium, so the real states at the Fermi level may be quite different.", "r²SCAN can give a metal moments that are too large, or that the real one lacks, and can choose the wrong order."], "caution": "The crystal's structure or ground state is in some doubt; see the notes after the results.", "structure": {"cell": {"a": 6.946, "b": 3.936, "c": 7.658, "beta": 107.08}, "sites": [["K", "1a", 0, 0, 0], ["K", "1e", 0.5, 0.5, 0], ["Pu", "1f", 0, 0.5, 0.5], ["Zr", "1g", 0.5, 0, 0.5], ["S", "2m", 0.255, 0, 0.7045], ["S", "2n", 0.2836, 0.5, 0.3013]], "relaxed_in": "r²SCAN", "starting_structure": "a calculated one from the Alexandria database"}, "values": {"filled_shells": {"K 3p": {"electrons_per_atom": 6.0, "centre_eV": -15.36, "lower_mark_eV": -15.7, "upper_mark_eV": -14.8}, "Pu 6d": {"electrons_per_atom": 2.0, "centre_eV": null, "lower_mark_eV": null, "upper_mark_eV": -2.7}, "Pu 5f": {"electrons_per_atom": 5.5, "centre_eV": -0.98, "lower_mark_eV": -2.4, "upper_mark_eV": -0.4}, "Zr 4d": {"electrons_per_atom": 2.6, "centre_eV": null, "lower_mark_eV": null, "upper_mark_eV": -0.3}, "S 3p": {"electrons_per_atom": 4.8, "centre_eV": -4.07, "lower_mark_eV": -5.2, "upper_mark_eV": -3.0}}, "states_at_the_fermi_level_per_eV_per_atom": 0.4, "mean_states_per_eV_per_atom_in_ranges_from_the_fermi_level": {"−1.5 to 0 eV": 0.5, "−0.3 to 0 eV": 0.36, "0 to 0.3 eV": 0.49, "0 to 1.5 eV": 0.58}, "shares_at_the_fermi_level_percent": {"Pu 5f": 47, "Zr 4d": 33, "Pu 6d": 8, "S 3p": 7, "the rest": 6}, "states_at_the_fermi_level_per_eV_per_atom_of_its_element": {"Pu 6d": 0.24, "Pu 5f": 1.49, "Zr 4d": 1.05, "S 3p": 0.055}}, "ground_state": {"method": "r²SCAN", "program": "our DFT code", "energy_above_hull_meV_per_atom": 23, "magnetic_order": "antiferromagnetic", "kind_of_order_is_decided_in_this_method": false}, "notes_on_the_results": {"notes": ["Part of Pu 6d lies far down, among the s bands, which pull its lower mark down to −13.8 eV, and can pull its centre too, which comes out at −6.15 eV, so neither is given as a value.", "Part of Zr 4d lies far down, among the s bands, which pull its lower mark down to −9.7 eV, and can pull its centre too, which comes out at −4.03 eV, so neither is given as a value.", "Within 1.5 eV of the Fermi level the density of states, per eV and atom and averaged over about 0.1 eV, is highest (0.93) at +0.45 eV. It stays above half of that from +0.08 to +1.18 eV. Within 1.5 eV of the Fermi level it is lowest (0.20) at the lower end of that range.", "The remaining notes are on the crystal's structure and ground state.", "The magnetic order is undecided, since the lowest states are too close to rank with confidence."]}, "run_times": {"this_property": ["Our DFT code, r²SCAN single point with density of states (16 atoms, 135 k-points, 850-point k-mesh for the density of states, spin-polarised): 2.3 min on 16 vCPUs (Intel Xeon).", "Our DFT code, r²SCAN single point with density of states (16 atoms, 448 k-points, 850-point k-mesh for the density of states, spin-polarised): 8.7 min on 32 vCPUs (Intel Xeon).", "Together these used 5.3 vCPU-hours."]}}